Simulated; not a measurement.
{"material": "amorphous SiO₂/largely crystalline HfO₂ with an oxide layer of 75% W and 25% Rb", "family": "dipole layers between amorphous silica and largely crystalline hafnia", "design": {"dopant": "W", "codopant": "Rb", "share": 25}, "added_cations_1e14_per_cm2": {"Rb": 1.81, "W": 5.44}, "method": "Learned potentials made this structure. NEP89 quenched the two films, and PET-MAD relaxed them, and then, with every mass set to 25 u, melted the middle of the stack at 5000 K, held it at 3200 K for 4.5 ps, cooled it to 1400 K in 9 ps and then to 100 K, and relaxed it. r²SCAN at 500 eV (PAW, Γ point, dipole correction) then relaxed it for up to 12 steps, towards 0.12 eV/Å. Atoms tagged 0 stayed where the potentials put them, and those tagged 2 moved as one body. The undoped stacks' and crystalline oxides' values were calculated beforehand in the DFT code, with the same PAW files. A threshold shift is the vacuum step of a blank, which is the same stack with a layer of HfO₂, less this stack's.", "check_against_measurements": "This method missed its check: for six elements, differences between mean shifts were 0.32 V off, where 0.25 was allowed and predicting no change gives 0.44. That supports a large change's direction, and not its size. The other quantities are unchecked. No measured shift was compared for Rb. No measured shift was compared for W.", "limits": "There is no silicon channel, gate metal or fixed charge, and the layer was put at the interface by hand. The potentials have no explicit long-range electrostatics. PET-MAD's energies favour large dipoles more than r²SCAN's do, so it probably exaggerates differences between layers. The slab's free faces can set its gap. The melt's height is fixed by an assumed volume for each oxide, which the added thickness mostly repeats.", "note": "This is one small glass. Its step scatters from glass to glass by 0.6 to 1.2 V, depending on the layer, so only the mean of many is a prediction. A state's shares are as the DFT code divides it among the atoms, and another division would give other shares.", "zero_of_the_shifts": "The blank only adds HfO₂ to HfO₂, which should shift nothing, yet its vacuum step lies 0.26 ± 0.05 V from that of the stack with no layer, for an unknown cause. So the zero of these shifts is unsure by about that much, and those from the blank were mostly more negative than the measured ones.", "threshold_shift_of_all_cells_V": {"mean": -0.943, "standard_error": 0.091, "cells": 125, "mean_from_the_stack_with_no_layer": -0.665}, "r2SCAN": {"vacuum_step_hafnia_less_silica_eV": 0.066, "slab_gap_eV": 2.209, "highest_filled_state_shares": {"Si": 0.0, "O": 0.96, "Hf": 0.03, "W": 0.01, "Rb": 0.0}, "lowest_empty_state_shares": {"Si": 0.03, "O": 0.37, "Hf": 0.0, "W": 0.6, "Rb": 0.0}, "threshold_shift_V": -2.158, "largest_force_left_eV_per_angstrom": 0.095, "dopants": {"Rb": {"effective_coordination_number": 6.69, "oxygen_bond_angstrom": 2.984, "share_of_its_oxygens_on_Si": 0.17, "share_of_its_oxygens_on_Hf": 0.42}, "W": {"effective_coordination_number": 4.17, "oxygen_bond_angstrom": 1.808, "share_of_its_oxygens_on_Si": 0.28, "share_of_its_oxygens_on_Hf": 0.36}}, "Si_O_Si_bridges": 44, "oxygens_on_one_Si": 8, "O_O_bonds": 0}, "structure_from_the_learned_potentials": {"cell_angstrom": [10.5, 10.5, 31.0], "elements": "Si O Si Si Si O O O O Si O O Si O O O O O Si O O Si O O Si Si O Si O Si O O O O Si O O Si O Si O O O Si Si O Si Si Si O Si O O O Si O O O O O O O O Si O O O O O Si O O O Hf Hf Hf Hf Hf Hf O Hf O Hf O O O O O Hf Hf O O O O Hf O O O Hf O O O O O Hf O O O O Hf Hf Hf Hf O O O O O O O O Hf O Hf O O O Hf O O O O Hf O O O O Hf O Hf O O Hf O O O W O W O W O O W O O W O O O Rb Rb O O O O O O O W O", "tags": "111101100011101111100011001001100010010001111001001111000110010000110111121221211111212122211222211112121211212212112211112112211122112222221222111111111111111111111111111", "positions_angstrom": [[9.24, 8.484, 12.011], [9.434, 10.095, 12.111], [6.376, 8.349, 11.889], [2.736, 7.965, 9.572], [8.864, 7.868, 6.621], [10.141, 2.236, 12.057], [0.843, 2.475, 15.413], [5.533, 2.681, 6.959], [7.373, 4.471, 6.319], [2.384, 2.802, 9.174], [5.096, 7.398, 12.07], [9.425, 4.211, 10.59], [3.154, 4.576, 11.928], [10.433, 10.126, 8.85], [5.23, 1.583, 13.446], [8.768, 1.199, 10.064], [9.309, 7.981, 10.472], [3.224, 1.669, 9.975], [7.976, 7.514, 9.655], [9.747, 3.645, 5.67], [7.304, 3.575, 8.763], [9.928, 2.061, 6.05], [3.18, 5.877, 12.928], [2.444, 7.61, 11.13], [4.35, 5.27, 9.079], [6.373, 3.944, 7.469], [3.432, 9.454, 9.679], [0.784, 9.171, 7.837], [3.167, 4.187, 8.959], [3.72, 2.055, 13.843], [1.548, 4.398, 11.528], [6.188, 0.344, 5.94], [8.029, 0.079, 7.785], [1.421, 7.861, 8.523], [0.273, 3.446, 11.108], [2.064, 2.247, 7.711], [4.922, 0.519, 8.293], [6.034, 0.77, 12.311], [10.311, 8.581, 6.7], [8.949, 4.845, 6.452], [3.718, 6.763, 9.158], [0.142, 4.87, 13.823], [10.347, 7.708, 12.909], [8.502, 4.588, 9.319], [4.205, 0.408, 9.716], [1.906, 10.106, 7.154], [2.13, 1.106, 6.578], [9.013, 1.113, 11.658], [5.07, 1.144, 6.792], [5.334, 5.141, 7.81], [1.858, 7.912, 16.576], [6.059, 4.608, 15.909], [6.07, 9.704, 12.713], [7.7, 5.925, 9.806], [7.746, 10.481, 6.18], [3.649, 1.097, 5.994], [9.071, 6.394, 5.946], [4.369, 4.908, 10.807], [5.334, 0.662, 10.854], [9.815, 1.931, 7.679], [0.899, 1.515, 5.579], [7.799, 7.927, 12.571], [9.45, 4.824, 8.008], [9.256, 0.728, 8.618], [8.181, 7.773, 8.106], [7.981, 8.925, 5.74], [3.416, 3.218, 12.766], [7.546, 1.399, 12.321], [8.751, 1.072, 5.462], [3.489, 7.356, 12.354], [6.72, 8.363, 10.285], [0.911, 2.756, 9.811], [3.368, 4.54, 16.983], [7.103, 9.174, 25.108], [5.236, 7.603, 19.769], [8.853, 6.59, 24.009], [5.35, 1.338, 24.007], [3.635, 4.91, 21.37], [5.351, 6.587, 24.011], [5.639, 1.127, 18.163], [7.066, 5.145, 21.44], [7.892, 9.51, 19.624], [9.031, 2.177, 19.813], [3.576, 6.269, 19.916], [1.85, 10.469, 25.478], [5.52, 3.838, 21.323], [0.106, 5.181, 23.53], [1.724, 6.293, 21.767], [0.102, 9.176, 25.109], [1.851, 6.588, 24.014], [0.098, 10.43, 23.525], [10.369, 6.09, 19.789], [1.844, 1.06, 21.897], [3.6, 10.426, 23.523], [0.102, 3.924, 25.111], [7.103, 2.451, 23.719], [1.849, 2.775, 25.535], [5.3, 6.333, 21.865], [8.847, 7.777, 20.333], [5.92, 8.898, 18.337], [8.917, 6.332, 21.908], [8.853, 8.025, 25.536], [0.804, 4.548, 17.034], [5.351, 10.466, 25.48], [7.191, 10.399, 21.431], [0.103, 7.707, 23.719], [1.817, 3.748, 21.705], [8.684, 3.883, 21.114], [8.85, 10.467, 25.484], [3.697, 10.106, 21.388], [8.853, 1.339, 24.009], [3.602, 9.174, 25.107], [0.154, 10.169, 21.438], [1.851, 8.028, 25.538], [3.535, 2.61, 15.355], [5.589, 9.081, 21.226], [7.104, 10.424, 23.523], [3.601, 7.7, 23.722], [8.824, 9.032, 21.861], [0.219, 1.022, 19.905], [7.283, 10.151, 16.32], [5.178, 2.238, 19.971], [0.101, 2.458, 23.716], [1.898, 2.275, 20.222], [7.109, 1.585, 20.265], [7.102, 7.701, 23.72], [8.848, 5.216, 25.481], [1.917, 7.628, 20.127], [8.997, 1.099, 21.822], [1.916, 9.045, 21.669], [5.352, 2.774, 25.533], [3.598, 5.174, 23.528], [0.089, 4.838, 21.45], [5.284, 1.05, 21.868], [7.099, 5.175, 23.525], [3.601, 2.451, 23.72], [5.35, 5.216, 25.483], [3.6, 3.923, 25.111], [8.853, 2.775, 25.537], [1.849, 1.34, 24.005], [3.504, 3.513, 19.858], [5.352, 8.026, 25.534], [7.102, 3.922, 25.109], [1.851, 5.218, 25.49], [3.272, 7.822, 15.78], [0.109, 8.665, 19.979], [6.973, 10.429, 18.008], [3.534, 8.776, 19.8], [5.138, 4.776, 17.365], [1.648, 9.553, 16.101], [3.092, 9.624, 14.9], [8.472, 1.089, 18.182], [8.734, 3.762, 18.232], [2.043, 3.114, 16.476], [1.702, 7.499, 18.069], [5.887, 3.72, 18.594], [10.204, 6.455, 14.306], [5.343, 6.446, 17.896], [3.218, 8.594, 13.35], [8.569, 6.33, 14.789], [8.184, 2.441, 15.541], [6.289, 7.712, 15.585], [4.544, 10.156, 15.584], [0.302, 3.602, 19.682], [7.14, 6.6, 19.996], [2.008, 2.115, 17.896], [0.745, 7.096, 15.668], [3.536, 0.99, 19.953], [9.15, 6.346, 17.531], [9.996, 5.013, 18.224], [2.77, 0.695, 13.844]]}, "structure_after_r2SCAN": {"cell_angstrom": [10.5, 10.5, 31.0], "elements": "Si O Si Si Si O O O O Si O O Si O O O O O Si O O Si O O Si Si O Si O Si O O O O Si O O Si O Si O O O Si Si O Si Si Si O Si O O O Si O O O O O O O O Si O O O O O Si O O O Hf Hf Hf Hf Hf Hf O Hf O Hf O O O O O Hf Hf O O O O Hf O O O Hf O O O O O Hf O O O O Hf Hf Hf Hf O O O O O O O O Hf O Hf O O O Hf O O O O Hf O O O O Hf O Hf O O Hf O O O W O W O W O O W O O W O O O Rb Rb O O O O O O O W O", "tags": "111101100011101111100011001001100010010001111001001111000110010000110111121221211111212122211222211112121211212212112211112112211122112222221222111111111111111111111111111", "positions_angstrom": [[9.291, 8.489, 12.034], [9.458, 10.109, 12.074], [6.431, 8.385, 11.917], [2.744, 7.973, 9.576], [8.864, 7.868, 6.621], [10.178, 2.257, 12.053], [1.104, 2.65, 15.614], [5.533, 2.681, 6.959], [7.373, 4.471, 6.319], [2.384, 2.802, 9.174], [5.122, 7.472, 12.061], [9.437, 4.226, 10.588], [3.172, 4.632, 11.934], [10.433, 10.126, 8.85], [5.308, 1.7, 13.389], [8.801, 1.232, 10.054], [9.352, 7.943, 10.499], [3.219, 1.665, 9.972], [8.012, 7.517, 9.67], [9.747, 3.645, 5.67], [7.304, 3.575, 8.763], [9.928, 2.061, 6.05], [3.211, 5.942, 12.915], [2.472, 7.66, 11.143], [4.35, 5.27, 9.079], [6.373, 3.944, 7.469], [3.443, 9.463, 9.661], [0.784, 9.171, 7.837], [3.167, 4.187, 8.959], [3.836, 2.189, 13.888], [1.561, 4.434, 11.52], [6.188, 0.344, 5.94], [8.029, 0.079, 7.785], [1.421, 7.861, 8.523], [0.296, 3.471, 11.105], [2.064, 2.247, 7.711], [4.922, 0.519, 8.293], [6.08, 0.822, 12.295], [10.311, 8.581, 6.7], [8.949, 4.845, 6.452], [3.718, 6.763, 9.158], [0.515, 5.083, 14.012], [10.436, 7.797, 12.946], [8.504, 4.59, 9.324], [4.214, 0.413, 9.724], [1.906, 10.106, 7.154], [2.13, 1.106, 6.578], [9.049, 1.134, 11.65], [5.07, 1.144, 6.792], [5.334, 5.141, 7.81], [2.204, 8.119, 16.701], [6.329, 5.061, 15.885], [6.148, 9.76, 12.715], [7.705, 5.929, 9.802], [7.746, 10.481, 6.18], [3.649, 1.097, 5.994], [9.071, 6.394, 5.946], [4.386, 4.93, 10.792], [5.35, 0.672, 10.849], [9.815, 1.931, 7.679], [0.899, 1.515, 5.579], [7.849, 7.936, 12.601], [9.45, 4.824, 8.008], [9.256, 0.728, 8.618], [8.181, 7.773, 8.106], [7.981, 8.925, 5.74], [3.432, 3.28, 12.768], [7.584, 1.448, 12.269], [8.751, 1.072, 5.462], [3.522, 7.435, 12.377], [6.786, 8.392, 10.311], [0.913, 2.78, 9.801], [3.659, 4.848, 16.962], [7.605, 9.549, 25.255], [5.734, 7.937, 19.914], [9.355, 6.965, 24.156], [5.852, 1.714, 24.153], [4.151, 5.266, 21.509], [5.853, 6.963, 24.157], [6.133, 1.34, 18.319], [7.587, 5.527, 21.594], [8.414, 9.912, 19.782], [9.516, 2.54, 20.0], [4.055, 6.631, 20.085], [2.352, 10.844, 25.624], [6.058, 4.238, 21.32], [0.608, 5.557, 23.676], [2.192, 6.674, 21.896], [0.604, 9.552, 25.255], [2.353, 6.964, 24.16], [0.6, 10.806, 23.671], [10.786, 6.444, 19.934], [2.349, 1.431, 22.036], [4.102, 10.801, 23.669], [0.604, 4.3, 25.257], [7.605, 2.826, 23.865], [2.351, 3.15, 25.681], [5.806, 6.696, 22.004], [9.343, 8.16, 20.508], [6.503, 9.153, 18.457], [9.416, 6.719, 22.062], [9.355, 8.401, 25.682], [1.102, 4.802, 17.121], [5.853, 10.842, 25.626], [7.668, 10.793, 21.583], [0.605, 8.082, 23.865], [2.317, 4.122, 21.844], [9.199, 4.256, 21.314], [9.352, 10.843, 25.63], [4.197, 10.479, 21.524], [9.355, 1.714, 24.155], [4.104, 9.55, 25.254], [0.656, 10.537, 21.592], [2.353, 8.404, 25.684], [3.773, 2.827, 15.368], [6.09, 9.455, 21.339], [7.606, 10.8, 23.67], [4.103, 8.076, 23.868], [9.316, 9.419, 22.021], [0.706, 1.388, 20.061], [7.842, 10.448, 16.453], [5.659, 2.588, 20.034], [0.603, 2.834, 23.862], [2.382, 2.648, 20.366], [7.586, 1.996, 20.424], [7.605, 8.076, 23.866], [9.351, 5.592, 25.627], [2.418, 7.996, 20.273], [9.488, 1.476, 21.957], [2.426, 9.415, 21.802], [5.854, 3.15, 25.68], [4.1, 5.549, 23.674], [0.595, 5.212, 21.612], [5.769, 1.422, 22.0], [7.601, 5.55, 23.672], [4.103, 2.827, 23.866], [5.852, 5.591, 25.629], [4.102, 4.298, 25.257], [9.355, 3.151, 25.683], [2.351, 1.716, 24.152], [3.988, 3.877, 19.989], [5.854, 8.401, 25.68], [7.604, 4.298, 25.255], [2.353, 5.593, 25.636], [3.578, 7.954, 15.835], [0.607, 9.026, 20.136], [7.52, 10.722, 18.144], [4.035, 9.131, 19.918], [5.429, 5.103, 17.363], [2.071, 9.768, 16.27], [3.385, 9.73, 14.934], [8.938, 1.478, 18.336], [9.086, 4.19, 18.511], [2.337, 3.379, 16.576], [2.105, 7.704, 18.199], [6.185, 3.909, 18.441], [10.494, 6.656, 14.448], [5.697, 6.708, 18.059], [3.246, 8.668, 13.38], [8.881, 6.462, 14.97], [8.589, 2.884, 15.847], [6.742, 8.028, 15.824], [4.92, 10.24, 15.442], [0.781, 3.978, 19.808], [7.649, 6.974, 20.139], [2.437, 2.436, 18.025], [1.03, 7.419, 15.755], [4.016, 1.354, 20.076], [9.586, 6.704, 17.652], [10.399, 5.379, 18.396], [2.924, 0.808, 13.958]]}, "run_times": ["melt and quench of 2 cells with the learned potential PET-MAD, 64 runs (171 atoms): 2,789 to 5,677 s each on 4 vCPUs (AMD EPYC, Intel Xeon).", "r²SCAN relaxation, 128 runs (171 atoms): 146 to 1,477 s each on 16 vCPUs (AMD EPYC, Intel Xeon).", "HSE06 single point, 4 runs (171 atoms): 483 to 1,180 s each on 16 vCPUs (AMD EPYC, Intel Xeon)."]}